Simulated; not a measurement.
{"material": "amorphous GeO₂", "defect": "Gd in place of Ge", "method": "These results are calculated by density functional theory, in the hybrid HSE06 unless a key names another functional. The film is modelled by 6 periodic cells, with no surface, which were chosen from 11 for a low energy and a wide gap. First the learned potential PET-MAD-S 1.6 quenched them from the melt at about 60 K/ps, with springs to keep hot anions from pairing. r²SCAN then aged each by keeping whichever of over 100 local disturbances lowered it, and r²SCAN+rVV10 relaxed it to zero stress. Plain r²SCAN then relaxed its atoms once more. Each site is a random Ge atom of a cell. The film only relaxes about the defect, and isn't melted or annealed with it, so an impurity that was there during growth may be bonded otherwise. Our plane-wave PAW DFT code relaxed each charge at fixed volume and spin, first in r²SCAN (500 eV) from distorted starts and from the neighbouring charges' structures, and then in HSE06 (450 eV) from the best of those, at the k-point (¼, ¼, ¼), with Γ too for the band edges. Spin–orbit coupling and zero-point motion are left out. Charged cells have Kumagai and Oba's correction, and vertical levels that of Gake et al., both in our own code, with the film's dielectric constants from perturbation theory in r²SCAN, at Γ in one to three of its cells.", "known_error": "In our tests, mostly on vacancies, H and main-group guests in oxides and nitrides, a site's thermodynamic level in HSE06 moved by 0.05 eV in VASP at the same structures (root mean square), by 0.2 in a cell four times as large, and by 0.2 with 60% more starts, which moved a mean of six sites by 0.1. Most hardly moved, and a few by 1 eV or more. Those starts moved HSE06's vertical levels by 0.4 eV, and formation energies in both HSE06 and r²SCAN by 0.2, apart from two sites in Si₃N₄. Where we compared them, HSE06's gaps of such cells lay from about 1.5 eV under measured ones (SiO₂ and AlN) to about 1 over (Nb₂O₅), so whether a level near an edge is in a real film's gap isn't settled.", "check_against_measurements": "In HSE06, eleven vertical levels in amorphous oxides were 0.9 eV from measured absorption, photoemission and detrapping energies (root mean square), which misses our bar of 0.6, though an absorption also has the attraction that these leave out. The error in a change was 1.2 eV, against 2.1 for predicting none. HSE06's thermodynamic levels in two silicate glasses failed against redox potentials in melts: under 80% of pairs were in order, and changes were worse than predicting none. A melt compensates each charge and these cells don't, and the errors follow the defect's charge, by about 1 eV for each unit.", "warnings": ["Where a relaxed state has an unpaired hole on the film's anions, its spin was only tried parallel to the 4f shell's."], "definitions": "A level is the Fermi level at which two relaxed charges are equal in energy, whatever barrier lies between them. A vertical level keeps the atoms of its first charge, and has no attraction between electron and hole. Each method's edges are its own highest filled and lowest empty levels of the same cell with nothing added. They can be tail states, and they and the film's own traps can lie on the miscoordinated atoms that a fast quench leaves. U is the level at which a charge gains an electron less that at which it loses one. It is given only at sites where every carrier is on or beside the defect, and the spin on the Gd changes in both steps with no bond between anions made or broken, so its mean needn't be the difference of the mean levels. A carrier counts as spread if under about half of it lies in a sphere of 15 atoms' volume. So small a cell can't hold a shallow, hydrogen-like state. A state with no unpaired electron is spin-restricted. Each method has its own state of each charge, which is the lowest that it found, except that one with a spread carrier has to be 0.7 eV lower to count, and one with a carrier trapped elsewhere 0.5 eV. Charges that weren't tried can be lower, as the film itself can trap further carriers. A bond is any contact within 0.45 Å of the covalent radii's sum that no third atom bridges at over 80°. Formation energies have the Fermi level at the method's own valence edge, and exchange atoms with hcp Gd and Ge. They leave out what the glass itself gained, where undoing the defect shows a gain. If the Gd held all the change, its formal valence would be the charge plus 4. An atom's spin or share is that in its Voronoi cell.", "charges_tried": ["0", "−1"], "site": "2 of 6", "place_angstrom": [10.37, 5.74, 1.64], "bonds_of_the_Ge_that_was_there_in_r2scan": "O at 1.75, O at 1.75, O at 1.76, O at 1.76 Å", "the_host_cells_atoms_by_number_of_bonds_in_r2scan": {"Ge": {"4": 36}, "O": {"2": 72}}, "structure_before_relaxing_made_from_the_r2scan_host": {"lattice_angstrom": [[11.994, -0.055, -0.457], [-0.064, 13.009, -0.021], [-0.457, 0.013, 11.754]], "positions_angstrom": {"Ge1": [7.3, 2.34, 7.74], "Ge2": [1.09, 11.44, 0.11], "Ge3": [5.47, 3.15, 1.85], "Ge4": [3.83, 7.28, 7.82], "Ge5": [9.53, 8.63, 2.75], "Ge6": [8.11, 8.25, 7.25], "Ge7": [3.83, 7.45, 4.79], "Ge8": [6.72, 4.62, 4.1], "Ge9": [0.98, 6.2, 7.11], "Ge10": [3.81, 0.71, 3.23], "Ge11": [1.48, 1.6, 10.77], "Ge12": [1.47, 12.85, 5.11], "Ge13": [7.43, 9.04, 10.18], "Ge14": [3.12, 9.73, 11.31], "Ge15": [3.67, 4.79, 3.41], "Ge16": [11.74, 3.31, 0.39], "Ge17": [9.01, 2.86, 5.45], "Ge18": [10.55, 12.72, -0.31], "Ge19": [7.4, 6.18, 11.47], "Ge20": [8.37, 11.04, 0.94], "Ge21": [4.8, 7.33, 10.65], "Ge22": [1.98, 1.33, 7.74], "Ge23": [4.63, 1.23, 11.28], "Ge24": [10.98, 8.35, 5.73], "Ge25": [3.99, 10.48, 8.29], "Ge26": [5.05, 0.28, 8.36], "Ge27": [9.55, 2.2, 9.81], "Ge28": [11.16, 3.31, 3.51], "Ge29": [7.72, 5.34, 8.5], "Ge30": [1.89, 3.65, 5.6], "Ge31": [5.19, 11.58, 1.57], "Ge32": [1.78, 9.92, 6.02], "Ge33": [0.87, 13.34, 2.28], "Ge34": [10.55, 4.41, 7.74], "Ge35": [6.94, 7.78, 4.35], "O36": [7.86, 2.24, 9.4], "O37": [2.5, 1.13, 2.12], "O38": [5.7, 6.48, 11.89], "O39": [-1.41, 2.97, 9.07], "O40": [10.24, 8.97, 4.3], "O41": [6.8, 4.12, 2.42], "O42": [7.4, 3.29, 4.96], "O43": [4.49, 12.12, 3.08], "O44": [7.03, 4.07, 7.52], "O45": [4.67, 12.85, 0.51], "O46": [6.0, 2.44, 0.37], "O47": [1.86, 9.96, -0.32], "O48": [9.89, 4.22, 6.12], "O49": [8.22, 7.65, 10.91], "O50": [9.85, 2.27, 4.05], "O51": [0.22, 9.52, 6.7], "O52": [3.33, 0.41, 8.34], "O53": [7.82, 8.27, 2.91], "O54": [1.02, 1.81, 9.09], "O55": [7.39, 8.74, 5.74], "O56": [11.37, 11.22, -0.68], "O57": [2.59, 8.61, 5.21], "O58": [0.21, 3.27, 5.37], "O59": [2.58, 3.56, 4.01], "O60": [3.15, 2.06, 10.89], "O61": [9.46, 5.46, 8.6], "O62": [4.46, 10.11, 1.01], "O63": [5.26, 8.08, 3.99], "O64": [5.27, 11.62, 7.91], "O65": [11.98, 2.78, 2.06], "O66": [4.09, 4.27, 1.8], "O67": [0.99, 0.32, 6.7], "O68": [3.06, 6.42, 3.59], "O69": [5.6, 0.65, 9.97], "O70": [11.61, 5.08, 0.57], "O71": [0.65, 2.89, 11.63], "O72": [2.58, 10.77, 7.31], "O73": [4.51, 8.89, 7.85], "O74": [4.41, 6.71, 6.28], "O75": [2.59, 2.71, 6.87], "O76": [0.31, 13.44, 3.92], "O77": [5.04, 4.74, 4.51], "O78": [6.9, 11.31, 1.81], "O79": [9.74, 2.93, 11.39], "O80": [2.06, 7.32, 7.94], "O81": [3.62, 10.73, 9.97], "O82": [7.93, 9.41, 8.55], "O83": [9.83, 8.08, 7.01], "O84": [5.72, 8.79, 10.31], "O85": [9.55, 10.11, 1.82], "O86": [4.5, 6.4, 9.18], "O87": [2.08, 5.3, 6.12], "O88": [3.26, 7.99, 11.12], "O89": [7.21, 6.86, 7.81], "O90": [7.19, 5.08, 10.13], "O91": [11.65, 13.74, 0.64], "O92": [10.46, 4.89, 3.18], "O93": [1.53, 11.14, 4.8], "O94": [1.25, 11.67, 1.85], "O95": [-2.0, 0.58, 10.39], "O96": [11.81, 6.82, 5.54], "O97": [8.61, 1.74, 6.73], "O98": [5.07, 1.9, 3.04], "O99": [8.75, 5.49, 1.02], "O100": [12.15, 5.08, 7.77], "O101": [1.73, 12.87, -0.7], "O102": [9.11, 12.6, 0.67], "O103": [3.1, 0.61, 4.83], "O104": [7.48, 6.12, 4.56], "O105": [7.74, 10.5, 11.05], "O106": [5.89, 1.41, 7.34], "O107": [10.54, 7.45, 1.95], "Gd108": [10.37, 5.74, 1.64]}}, "gap_in_hse06_ev": 5.3, "gap_in_r2scan_ev": 4.03, "levels": [{"charges": "0/−1", "above_valence_edge_in_hse06_ev": 1.92, "below_conduction_edge_in_hse06_ev": 3.38, "above_valence_edge_in_r2scan_ev": 1.13, "notes_on_hse06": ["Here the spin changes on the atoms beside the Gd, and hardly on the Gd itself."]}], "vertical_levels": [{"from_charge": "0", "to_charge": "−1", "above_valence_edge_in_hse06_ev": 4.15, "below_conduction_edge_in_hse06_ev": 1.15}, {"from_charge": "−1", "to_charge": "0", "above_valence_edge_in_hse06_ev": 0.57, "below_conduction_edge_in_hse06_ev": 4.73}], "states_in_hse06": [{"charge": "0", "unpaired_electrons": 8, "carriers": "on or beside the defect", "lowest_of_the_charges_tried_at_fermi_levels": "below 1.92 eV", "formation_energy_in_r2scan_ev": -2.13, "bonds_of_the_added_Gd": "O at 2.10, O at 2.12, O at 2.25, O at 2.28, O at 2.73 Å", "atoms_with_most_spin": [{"atom": "Gd108", "spin": 6.97}, {"atom": "O70", "spin": 0.56, "from_the_added_atom_angstrom": 2.3, "bonds": "Ge at 1.77, Gd at 2.28 Å"}, {"atom": "O92", "spin": 0.46, "from_the_added_atom_angstrom": 2.2, "bonds": "Ge at 1.75, Gd at 2.25 Å"}], "other_minima": [{"uncorrected_energy_over_this_in_hse06_ev": 0.46, "unpaired_electrons": 8}], "unpaired_electrons_tried_in_either_method": [8], "starts": {"HSE06": 3, "r²SCAN": 9}, "largest_force_ev_per_angstrom": 0.013, "relaxed_positions_of_atoms_that_moved_over_0.15_angstrom": {"Ge1": [7.47, 2.27, 7.55], "Ge3": [5.33, 3.25, 1.83], "Ge5": [9.47, 9.33, 3.17], "Ge6": [8.11, 8.21, 7.52], "Ge7": [3.77, 7.56, 4.9], "Ge8": [6.68, 4.92, 3.96], "Ge9": [0.91, 6.38, 7.13], "Ge11": [1.6, 1.38, 10.68], "Ge13": [7.52, 8.75, 10.51], "Ge15": [3.6, 4.96, 3.41], "Ge16": [11.91, 3.12, 0.28], "Ge17": [9.05, 3.22, 5.25], "Ge18": [10.6, 12.6, -0.58], "Ge19": [7.26, 5.77, 11.59], "Ge20": [8.42, 11.2, 1.04], "Ge21": [4.78, 7.19, 10.76], "Ge24": [10.95, 8.6, 6.0], "Ge26": [5.2, 0.27, 8.31], "Ge27": [9.83, 2.13, 9.56], "Ge28": [11.37, 3.43, 3.3], "Ge29": [7.66, 5.18, 8.59], "Ge32": [1.77, 9.99, 6.19], "Ge35": [6.88, 8.12, 4.51], "O36": [8.14, 2.08, 9.15], "O38": [5.6, 6.25, 11.96], "O39": [-1.21, 2.94, 8.77], "O40": [10.13, 9.5, 4.78], "O41": [6.67, 4.24, 2.35], "O42": [7.44, 3.72, 4.91], "O47": [1.91, 9.84, -0.16], "O48": [9.95, 4.5, 6.07], "O49": [8.23, 7.22, 11.03], "O50": [9.79, 2.84, 3.73], "O51": [0.27, 9.66, 7.03], "O52": [3.5, 0.47, 8.12], "O53": [7.73, 9.04, 3.32], "O54": [1.08, 1.56, 9.04], "O55": [7.3, 8.76, 6.09], "O56": [11.44, 11.09, -0.79], "O57": [2.49, 8.61, 5.41], "O59": [2.57, 3.72, 4.05], "O60": [3.23, 1.97, 10.68], "O61": [9.4, 5.22, 8.78], "O63": [5.18, 8.36, 4.23], "O64": [5.38, 11.56, 8.09], "O65": [11.98, 2.51, 1.94], "O66": [3.97, 4.39, 1.8], "O68": [3.04, 6.6, 3.61], "O69": [5.72, 0.79, 9.9], "O70": [12.1, 4.86, 0.54], "O71": [0.8, 2.64, 11.56], "O72": [2.73, 10.83, 7.35], "O73": [4.56, 8.84, 8.0], "O77": [5.02, 4.99, 4.43], "O78": [6.9, 11.67, 1.7], "O79": [9.98, 2.93, 11.12], "O82": [8.01, 9.26, 8.92], "O83": [9.83, 8.1, 7.24], "O84": [5.79, 8.61, 10.52], "O85": [9.52, 10.88, 2.35], "O87": [1.89, 5.39, 6.11], "O88": [3.3, 7.92, 11.29], "O89": [7.25, 6.75, 7.95], "O90": [7.0, 4.83, 10.15], "O91": [11.56, 13.59, 0.52], "O92": [11.39, 5.07, 2.69], "O95": [-1.68, 0.52, 10.15], "O96": [11.78, 7.11, 5.61], "O97": [8.73, 1.93, 6.37], "O98": [4.93, 1.99, 2.99], "O99": [8.78, 5.25, 1.04], "O100": [12.06, 5.35, 7.85], "O101": [1.85, 12.69, -0.69], "O102": [9.0, 12.52, 0.05], "O104": [7.42, 6.47, 4.24], "O105": [8.0, 9.83, 11.75], "O106": [6.16, 1.2, 7.2], "O107": [10.31, 8.13, 2.31], "Gd108": [10.55, 6.43, 1.11]}}, {"charge": "−1", "unpaired_electrons": 7, "carriers": "on or beside the defect", "lowest_of_the_charges_tried_at_fermi_levels": "above 1.92 eV", "formation_energy_in_r2scan_ev": -1.0, "correction_included_in_hse06_ev": 0.11, "bonds_of_the_added_Gd": "O at 2.13, O at 2.15, O at 2.16, O at 2.18 Å", "atoms_with_most_spin": [{"atom": "Gd108", "spin": 6.98}], "unpaired_electrons_tried_in_either_method": [7], "starts": {"HSE06": 1, "r²SCAN": 10}, "largest_force_ev_per_angstrom": 0.022, "relaxed_positions_of_atoms_that_moved_over_0.15_angstrom": {"Ge5": [9.55, 9.3, 3.12], "Ge6": [8.1, 8.27, 7.48], "Ge8": [6.8, 4.83, 3.96], "Ge11": [1.54, 1.41, 10.67], "Ge13": [7.41, 8.86, 10.4], "Ge16": [11.9, 3.29, 0.29], "Ge17": [9.1, 3.01, 5.33], "Ge18": [10.53, 12.62, -0.51], "Ge19": [7.32, 5.93, 11.52], "Ge20": [8.35, 11.19, 1.06], "Ge24": [10.96, 8.61, 6.0], "Ge27": [9.72, 2.15, 9.71], "Ge28": [11.35, 3.22, 3.45], "Ge33": [0.72, 13.45, 2.24], "Ge35": [6.96, 8.04, 4.44], "O36": [8.04, 2.15, 9.27], "O38": [5.63, 6.35, 11.92], "O39": [-1.28, 2.93, 8.93], "O40": [10.12, 9.48, 4.77], "O42": [7.54, 3.61, 4.9], "O47": [1.86, 9.88, -0.12], "O48": [10.04, 4.28, 6.09], "O49": [8.12, 7.32, 10.74], "O51": [0.31, 9.64, 6.97], "O52": [3.46, 0.41, 8.21], "O53": [7.83, 8.9, 3.21], "O54": [1.07, 1.63, 9.02], "O55": [7.34, 8.76, 5.99], "O58": [0.38, 2.92, 5.3], "O59": [2.7, 3.66, 4.09], "O60": [3.19, 1.97, 10.7], "O61": [9.41, 5.31, 8.68], "O63": [5.25, 8.27, 4.17], "O64": [5.37, 11.55, 8.09], "O65": [12.03, 2.57, 1.95], "O70": [12.07, 4.97, 0.38], "O71": [0.71, 2.6, 11.59], "O72": [2.77, 10.85, 7.24], "O77": [5.14, 4.95, 4.43], "O78": [6.83, 11.64, 1.75], "O79": [9.9, 2.91, 11.26], "O81": [3.5, 10.62, 9.99], "O82": [7.87, 9.39, 8.8], "O83": [9.84, 8.21, 7.28], "O84": [5.67, 8.73, 10.45], "O85": [9.47, 10.88, 2.34], "O87": [1.85, 5.34, 6.05], "O90": [7.05, 4.88, 10.14], "O91": [11.45, 13.59, 0.6], "O92": [11.04, 4.88, 3.27], "O95": [-1.8, 0.53, 10.22], "O96": [11.73, 7.08, 5.63], "O97": [8.66, 1.82, 6.53], "O100": [12.09, 5.25, 7.83], "O101": [1.76, 12.71, -0.74], "O102": [8.91, 12.54, 0.1], "O104": [7.53, 6.39, 4.27], "O105": [7.89, 9.89, 11.69], "O106": [6.06, 1.27, 7.29], "O107": [10.54, 8.22, 2.28], "Gd108": [10.73, 6.17, 1.61]}}]}